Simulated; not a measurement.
{"formula": "Sc2ZnIn2", "space_group": "Amm2", "property": "a calculation that gave no result", "of": {"calculation": "magnetocrystalline anisotropy", "settings": {"functional": "r2SCAN", "self-consistent": false}}, "method": {"name": "magnetocrystalline anisotropy, for the crystal as relaxed in r²SCAN", "program": "dft"}, "caution": "The crystal's structure or ground state is in some doubt; see the notes after the results.", "structure": {"cell": {"a": 3.225, "b": 4.455, "c": 14.5}, "sites": [["Sc", "2a", 0, 0, 0], ["Sc", "2a", 0, 0, 0.2261], ["Zn", "2b", 0.5, 0, 0.417], ["In", "2b", 0.5, 0, 0.6088], ["In", "2b", 0.5, 0, 0.8179]], "relaxed_in": "r²SCAN", "starting_structure": "a calculated one from the Alexandria database"}, "ground_state": {"method": "r²SCAN", "program": "dft", "energy_above_hull_meV_per_atom": 46, "magnetic_order": "ferromagnetic", "kind_of_order_is_decided_in_this_method": false}, "notes_on_the_results": {"notes": ["The anisotropy is not settled, since the spins' response to spin–orbit coupling could not be solved.", "The remaining notes are on the crystal's structure and ground state.", "The magnetic order is undecided, since the lowest states are too close to rank with confidence. DFT often gives a metal weak moments that the real one lacks, so this one's may not be real."]}, "run_times": {"this_calculation": ["r²SCAN single point with force-theorem magnetic anisotropy, stopped by an error (5 atoms, 480 k-points, spin-polarised): 43 s on 16 vCPUs (AMD EPYC)."]}}